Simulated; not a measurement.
{"property": "core-level binding energies and their shifts (XPS)", "surface": "amorphous HfO₂ with 6.7 OH per nm²", "species": "ClF3 (chlorine trifluoride), after a reaction on the surface. It is split into ClF (with no bond to the surface) and 2 × F (bonded to the surface's Hf). Within the adsorbate 2 Cl–F bonds opened. Within the slab 1 O–O bond formed.", "structure_from": "r²SCAN+rVV10 in our DFT code relaxed it, after a search with a learned potential. That search was for the whole adsorbate and met this product on the way, so other products may lie lower, and the barrier to it wasn't calculated. In that functional it lies at -3.24 eV from the clean slab and the free adsorbate.", "series": ["Core levels of the products of the adsorption of fluorinating gases on amorphous HfO₂ with 6.7 OH per nm², changing the gas", "Core levels of the products of the adsorption of the compounds MF3 on amorphous HfO₂ with 6.7 OH per nm², changing the central atom M", "Core levels of the products of the adsorption of ClF3 on hydroxylated amorphous oxides, changing the oxide", "Core levels of the products of the adsorption of ClF3 on hydroxylated HfO₂, changing its form and face"], "slab": "The slab was cut from a glass that the learned potential PET-MAD-S 1.6 quenched from the melt, and that r²SCAN+rVV10 relaxed to zero stress. Its lower part is held, and carries three split water molecules. That potential placed the water, and annealed the slab, and r²SCAN+rVV10 then chose among several forms. Here its cell has 63 O, 28 Hf, 14 H, Cl and 3 F in all, on 1.19 nm², which makes 0.84 of the added species per nm². This is one patch of 1.2 nm² of one glass, whose sites differ from each other and from other patches'.", "definition": "A binding energy is the energy that takes one electron out of that atom's core shell, with the other electrons relaxed and the nuclei held, as in the main line of an X-ray photoelectron spectrum (XPS). It counts from the clean face's vacuum level, with the substrate's own lines held where they are on the clean face, as spectra are aligned in practice. A measured spectrum counts from the sample's Fermi level, and so lies several eV lower, so it's the distances between the lines here, the substrate's included, that compare with one. A shift is this line less the other, so that a positive one is a higher binding energy. Its initial-state part is the change in the depth of the shell's Kohn–Sham level without a hole, and its final-state part is the rest, which is negative where the hole is better screened. Satellites, multiplets and vibrations are left out.", "method": "Plane-wave PAW DFT in VASP 6.6.1, in r²SCAN, HSE06 and PBEsol, all on that one structure, with a cutoff of 450 eV, real-space projectors, Gaussian smearing of 0.05 eV, the Γ point, and the Coulomb kernel cut off across the vacuum. The PAW files are O, Hf_sv_GW, H, Cl_GW and F. Each energy is the difference of two self-consistent total energies, with and without the hole (ΔSCF). The hole is spherical and has no spin, and the rest of the core is frozen. The runs have no spin. The electron leaves the slab. Our own classical correction turns the thin slab, with a hole in every cell, into a thick solid with one hole. It treats the hole as a charge in a layered dielectric (after Komsa and Pasquarello, Phys. Rev. Lett. 110, 095505, 2013), whose permittivity is the slab's own answer to a field in r²SCAN. With a hole the bands' fillings are held, with few or no empty bands, so VASP's warnings of too few bands and of their order are expected. The energy is minimised until a step gains under 3 meV, or for at most 16 steps (twice, if those still gain over 30), in PBEsol from the ground state's orbitals, and then in each other functional from the last one's. That aims at the state which grows out of the ground state, though where the hole pulls an empty level down, electrons can drift into it. Charges are Bader's, from critic2, and count the hole's own. They're only a rough guide to a shift, since a hole makes its atom's basin swell, and the border between two atoms of one element moves easily. So a species' gain of Bader electrons overstates what the hole draws from the slab, most of all where its atom is bonded to the surface. A bond here is a distance within about 0.4 Å of the sum of two covalent radii.", "scale": "The calculation gives only differences, so each functional is made to match one measured line of each element, which no shift depends on: F 1s at 694.31 eV in HF gas (as given by Beach, 1985); Cl 2p3/2 at 207.39 eV in HCl gas (as given by Beach, 1985); Hf 4f7/2 at 14.2 eV from the Fermi level in hafnium (as given by the X-Ray Data Booklet), with HSE06 made to match r²SCAN on HfCl4 gas instead; O 1s at 539.9 eV in H2O gas (as given by Ozaki et al., 2016). ", "known_errors": "Our lab check was on OH, water and small molecules on oxides, half of them on TiO₂. r²SCAN missed 14 measured shifts between two lines of one element in one sample by 0.30 eV on average, or 11% of their mean size (HSE06 by 0.31 eV and PBEsol by 0.29 eV), and by 1.1 at most, and had the right sign in 14 of the 14 of 0.2 eV or more. It missed 4 distances between lines of unlike elements by 0.34 eV on average, or 0.16% (HSE06 by 0.26 eV and PBEsol by 0.53 eV), and by 0.5 at most. That met our own marks. It had no case like this one, with such a species on this sort of substrate, so these values' errors may be larger. A transition metal's own line in a compound is less sure: r²SCAN missed 6 measured shifts of Ti, Cr, Fe and Co between gases by 0.45 eV on average, or 18% (HSE06 by 0.30 eV). The scale of Hf is set in a metallic crystal, and carries over to other materials less well. On such scales r²SCAN's binding energies of gases were off from measurements by -0.1 to +0.1 eV for Sn, -1.2 to -0.3 eV for Ti, -1.1 to -0.3 eV for Cr, +0.3 to +0.4 eV for Fe and +0.2 to +0.9 eV for Co (at most 0.3%), and no other element was tested. A distance between such a line and another element's has that error too, and shifts between like compounds should be surer. On the molecules by which we chose the PAW files, r²SCAN's shifts differed on average from those of all-electron PySCF, whose whole core relaxes, by 0.03 eV for F (3%; 8 molecules; 0.01 eV in the final-state part alone), 0.09 eV for Cl (3%; 7 molecules; 0.03 eV in the final-state part alone), 0.04 eV for Hf (2%; 3 molecules; 0.25 eV in the final-state part alone) and 0.03 eV for O (2%; 8 molecules; 0.05 eV in the final-state part alone). In tests on a few insulators and semiconductors, a line moved by 0.03 eV on average and 0.16 at most with the holes twice as far apart, at the same coverage (21 holes, in PBEsol); by 0.03 eV on average and 0.10 at most with a thicker slab (9 holes, in PBEsol); by 0.01 eV on average and 0.08 at most with a finer k-mesh (15 holes, in PBEsol); by 0.03 eV on average and 0.13 at most with a cutoff of 600 eV and exact projectors (9 holes, in r²SCAN). Between our thin slabs of one compound, the distance of the substrate's own lines from each other varies by up to about 0.4 eV (0.7 in SrTiO₃). No shift of a surface species from a free molecule was checked against measurements, and such a one also has the error of the face's vacuum level. The lines are for this coverage, and include the field of the species in the other cells. In three PBEsol tests outside metals, a quarter of the coverage moved a line by 0.14 to 0.37 eV, or 14 to 27% of the species' change to the vacuum level. A line also depends on its structure: bonds 0.02 Å shorter moved one molecule's Hf 4f by 0.22 eV.", "substrate": {"about": "Its own lines are of a hole on one atom near the clean slab's middle, which is only 6 Å under its outermost atoms, moved by their initial-state shifts to the mean of that element's atoms there.", "binding_energy_eV": {"Hf 4f7/2": {"r²SCAN": 20.53, "HSE06": 20.5, "PBEsol": 20.19}, "O 1s": {"r²SCAN": 534.35, "HSE06": 534.35, "PBEsol": 534.51}}, "standard_deviation_of_those_atoms'_levels_in_r²SCAN_eV": {"Hf": 0.2, "O": 0.3}, "electronic_permittivity_in_the_slab's_middle_in_r²SCAN": 4.4, "change_of_the_vacuum_level_from_the_clean_face's_in_r²SCAN_eV": 0.84}, "lines": [{"line": "F 1s", "atom": "F1", "which_is": "F, bonded to 2 Hf of the surface", "atoms_like_it_with_itself": 1, "bond_lengths_ang": {"surface Hf": [2.13, 2.25]}, "height_over_the_clean_face's_outermost_heavy_atom_ang": -2.5, "binding_energy_eV": {"r²SCAN": 688.91, "HSE06": 688.84, "PBEsol": 688.87}, "shifts": [{"from": "free ClF3's F bonded to Cl (the mean of 3 such atoms, at 693.16 eV in r²SCAN, which lie from 692.35 to 694.77)", "eV": {"r²SCAN": -4.25, "HSE06": -4.27, "PBEsol": -4.3}, "initial-state_part_in_r²SCAN_eV": -2.92, "final-state_part_in_r²SCAN_eV": -1.33}], "in_r²SCAN": {"bader_charge_without_and_with_the_hole_e": [-0.77, -0.03], "species'_gain_of_bader_electrons_with_the_hole": 0.24, "correction_for_the_hole's_images_already_included_eV": 2.41}}, {"line": "Cl 2p3/2", "atom": "Cl2", "which_is": "Cl in ClF (which has no bond to the surface), bonded to F", "atoms_like_it_with_itself": 1, "bond_lengths_ang": {"F": [1.7]}, "height_over_the_clean_face's_outermost_heavy_atom_ang": -0.7, "rerun": "So r²SCAN and HSE06 were run again from r²SCAN's own ground state, which stops sooner, with less of that transfer, and those are the values here. Where a transfer is real, the first value may be the better one. PBEsol's correction for the images takes the new dipole too. At first r²SCAN gave 204.65 eV.", "doubt": "Its energy was slow to settle, probably as electrons drifted into a level that the hole pulls down. So every functional's value may include some or all of that transfer, and a measured line may be split, or lie higher. ", "binding_energy_eV": {"r²SCAN": 205.24, "HSE06": 205.57, "PBEsol": 204.83}, "shifts": [{"from": "free ClF3's Cl bonded to 3 F", "eV": {"r²SCAN": -7.55, "HSE06": -7.54, "PBEsol": -7.74}, "initial-state_part_in_r²SCAN_eV": -5.68, "final-state_part_in_r²SCAN_eV": -1.87}], "in_r²SCAN": {"bader_charge_without_and_with_the_hole_e": [0.36, 0.71], "species'_gain_of_bader_electrons_with_the_hole": 0.34, "correction_for_the_hole's_images_already_included_eV": 2.63}}, {"line": "F 1s", "atom": "F3", "which_is": "F, bonded to Hf of the surface", "atoms_like_it_with_itself": 1, "bond_lengths_ang": {"surface Hf": [2.05]}, "height_over_the_clean_face's_outermost_heavy_atom_ang": -1.5, "binding_energy_eV": {"r²SCAN": 688.22, "HSE06": 688.09, "PBEsol": 688.3}, "shifts": [{"from": "free ClF3's F bonded to Cl (the mean of 3 such atoms, at 693.16 eV in r²SCAN, which lie from 692.35 to 694.77)", "eV": {"r²SCAN": -4.94, "HSE06": -5.03, "PBEsol": -4.87}, "initial-state_part_in_r²SCAN_eV": -3.44, "final-state_part_in_r²SCAN_eV": -1.5}], "in_r²SCAN": {"bader_charge_without_and_with_the_hole_e": [-0.7, 0.0], "species'_gain_of_bader_electrons_with_the_hole": 0.19, "correction_for_the_hole's_images_already_included_eV": 2.58}}, {"line": "F 1s", "atom": "F4", "which_is": "F in ClF (which has no bond to the surface), bonded to Cl", "atoms_like_it_with_itself": 1, "bond_lengths_ang": {"Cl": [1.7]}, "hydrogen_bonds": ["accepted from O, 2.18 Å from the H"], "height_over_the_clean_face's_outermost_heavy_atom_ang": -0.1, "doubt": "Its energy was slow to settle, probably as electrons drifted into a level that the hole pulls down. So every functional's value may include some or all of that transfer, and a measured line may be split, or lie higher. ", "binding_energy_eV": {"r²SCAN": 689.61, "HSE06": 689.72, "PBEsol": 689.61}, "shifts": [{"from": "free ClF3's F bonded to Cl (the mean of 3 such atoms, at 693.16 eV in r²SCAN, which lie from 692.35 to 694.77)", "eV": {"r²SCAN": -3.55, "HSE06": -3.39, "PBEsol": -3.57}, "initial-state_part_in_r²SCAN_eV": -1.82, "final-state_part_in_r²SCAN_eV": -1.73}], "in_r²SCAN": {"bader_charge_without_and_with_the_hole_e": [-0.48, 0.08], "species'_gain_of_bader_electrons_with_the_hole": 0.31, "correction_for_the_hole's_images_already_included_eV": 2.65}}, {"line": "Hf 4f7/2", "atom": "Hf5", "which_is": "surface Hf bonded to 7 O, and to F of the species", "atoms_like_it_with_itself": 2, "bond_lengths_ang": {"O": "2.00 to 2.30", "species F": [2.25]}, "height_over_the_clean_face's_outermost_heavy_atom_ang": -4.4, "binding_energy_eV": {"r²SCAN": 20.64, "HSE06": 20.63, "PBEsol": 20.25}, "shifts": [{"from": "the substrate's own line", "eV": {"r²SCAN": 0.11, "HSE06": 0.14, "PBEsol": 0.06}, "initial-state_part_in_r²SCAN_eV": 0.07, "final-state_part_in_r²SCAN_eV": 0.04}], "in_r²SCAN": {"bader_charge_without_and_with_the_hole_e": [2.62, 2.77], "range_of_the_like_atoms'_initial-state_shifts_from_this_one_eV": [0.0, 0.08], "correction_for_the_hole's_images_already_included_eV": 2.29}}, {"line": "O 1s", "atom": "O6", "which_is": "surface O bonded to O and 3 Hf", "atoms_like_it_with_itself": 2, "bond_lengths_ang": {"O": [1.46], "Hf": [2.26, 2.32, 2.48]}, "height_over_the_clean_face's_outermost_heavy_atom_ang": -4.6, "doubt": "Its energy was slow to settle, probably as electrons drifted into a level that the hole pulls down. So every functional's value may include some or all of that transfer, and a measured line may be split, or lie higher. ", "binding_energy_eV": {"r²SCAN": 536.69, "HSE06": 536.86, "PBEsol": 536.74}, "shifts": [{"from": "the substrate's own line", "eV": {"r²SCAN": 2.34, "HSE06": 2.51, "PBEsol": 2.23}, "initial-state_part_in_r²SCAN_eV": 2.29, "final-state_part_in_r²SCAN_eV": 0.05}], "in_r²SCAN": {"bader_charge_without_and_with_the_hole_e": [-0.68, -0.41], "range_of_the_like_atoms'_initial-state_shifts_from_this_one_eV": [0.0, 0.35], "correction_for_the_hole's_images_already_included_eV": 2.27}}, {"line": "Hf 4f7/2", "atom": "Hf7", "which_is": "surface Hf bonded to 6 O, and to F of the species", "atoms_like_it_with_itself": 1, "bond_lengths_ang": {"O": [2.06, 2.09, 2.1, 2.12, 2.25, 2.33], "species F": [2.05]}, "height_over_the_clean_face's_outermost_heavy_atom_ang": -3.1, "binding_energy_eV": {"r²SCAN": 20.81, "HSE06": 20.78, "PBEsol": 20.46}, "shifts": [{"from": "the substrate's own line", "eV": {"r²SCAN": 0.28, "HSE06": 0.28, "PBEsol": 0.27}, "initial-state_part_in_r²SCAN_eV": 0.13, "final-state_part_in_r²SCAN_eV": 0.15}], "in_r²SCAN": {"bader_charge_without_and_with_the_hole_e": [2.68, 2.84], "correction_for_the_hole's_images_already_included_eV": 2.36}}], "agreement_of_the_functionals": {"shifts_whose_sign_they_agree_on": 6, "shifts_whose_sign_they_disagree_on": 0, "other_shifts_within_0.1_eV_of_zero_in_one_or_more": 1, "their_mean_span": "0.13 eV, or 4% of the shifts' mean size"}, "clean_face's_top_atoms'_binding_energies_in_r²SCAN_eV": ["O bonded to H and 2 Hf, 2.6 Å deep: 535.39", "O bonded to H and 2 Hf, 1.3 Å deep: 536.52", "Hf bonded to 6 O, 3.3 Å deep: 20.79", "O bonded to H and Hf, 1.5 Å deep: 535.20", "Hf bonded to 7 O, 3.3 Å deep: 20.74", "O bonded to 3 Hf, 3.4 Å deep: 534.43", "O bonded to 4 Hf, 3.5 Å deep: 533.94", "O bonded to 4 Hf, 3.2 Å deep: 534.44"], "structure": {"about": "In Å, with z along the outward normal. The atoms with lines are numbered, and the rest of the species and the slab's nearest atoms follow.", "cell_ang": [[11.045, 0.0, 0.0], [-0.301, 10.819, 0.0], [0.0, 0.0, 24.0]], "atoms": ["F1 0.00 0.00 0.00", "Cl2 -2.15 1.13 1.75", "F3 -3.49 -0.42 0.99", "F4 -1.04 2.26 2.38", "Hf5 -1.04 -0.71 -1.86", "O6 1.19 -0.37 -2.08", "Hf7 -3.88 -1.59 -0.64", "O 0.61 -0.31 -3.42", "O -2.94 -0.07 -1.74", "O -1.85 -2.10 -0.61", "O -4.70 -2.11 -2.46", "O -0.81 1.38 -1.95", "O -5.56 -1.99 0.59", "O -1.60 -1.41 -3.80", "Hf 1.11 1.60 -0.86", "H 1.03 1.99 1.77", "O 0.00 -2.64 -2.24", "O -5.33 0.08 -1.04", "H 1.54 -1.32 1.02", "O -3.54 -3.85 -1.09", "Hf 1.88 -2.65 -1.38", "O 3.10 1.06 -0.96", "H -5.65 -2.93 0.85", "O 1.34 2.24 -2.87", "O 1.76 1.74 1.20", "O 2.35 -2.48 -3.48", "O 2.26 -1.55 0.43", "H -5.71 1.15 1.79", "O 3.73 -1.76 -1.51", "O 0.00 3.25 -0.23", "O 3.56 0.32 -3.92"]}, "run_times": ["the ground state of a slab in VASP, in PBEsol and then r²SCAN and then HSE06, with its answer to a field (109 atoms): 1,889 s on 16 vCPUs (AMD EPYC).", "a core hole of a slab in VASP, in PBEsol and then r²SCAN and then HSE06, 7 runs (109 atoms): 1,053 to 1,890 s each on 16 vCPUs (AMD EPYC, Intel Xeon).", "a core hole of a slab in VASP, in r²SCAN and then HSE06 (109 atoms): 1,681 s on 16 vCPUs (AMD EPYC)."]}